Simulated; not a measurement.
{"series": "Dopants on 2% of the In sites of γ-InSe (3.4×10²⁰ cm⁻³)", "what_changes": "the dopant", "about": "These values are gathered from the members' own records, and the series may have further members that aren't given here. A pair of members is compared in the methods that have both. The methods disagree on it if two put it in opposite orders, each by more than any stated margin, and it's otherwise too close to tell if one is within that margin. Signs are counted likewise. A percentage is null where the mean size is within the margin. Agreement between methods doesn't show that they're right.", "quantities": [{"quantity": "free electrons for each dopant, with holes negative", "methods_and_checks": ["Plane-wave PAW calculations in VASP 6.6.1 (our patched build) of ordered supercells with the undoped lattice, on r²SCAN's structures (with rVV10 in a layered host), with no spin–orbit coupling. Our own script unfolds their bands onto the host's."], "members": [{"member": "Si", "note": "It takes the site In 3a, beside 3 Se and 1 In (in its layer's lower half, along z). Another site or form lies close, and the other methods might prefer it.", "r²SCAN": 1.0, "TASK": 1.0, "LAK": 1.0}, {"member": "Zn", "note": "It takes the site In 3a, beside 3 Se and 1 In (in its layer's lower half, along z). Another site or form lies close, and the other methods might prefer it.", "r²SCAN": -1.0, "TASK": -1.0, "LAK": -1.0}, {"member": "Ge", "note": "It takes the site In 3a, beside 3 Se and 1 In (in its layer's upper half, along z). Another site or form lies close, and the other methods might prefer it. In r²SCAN, TASK and LAK it has a moment. In r²SCAN its carriers are neither clearly free nor clearly bound. In r²SCAN, TASK and LAK a band edge isn't well defined.", "TASK": 0.0, "LAK": 0.0}, {"member": "Cd", "note": "It takes the site In 3a, beside 3 Se and 1 In (in its layer's upper half, along z). Another site or form lies close, and the other methods might prefer it.", "r²SCAN": -1.0, "TASK": -1.0, "LAK": -1.0}, {"member": "Sn", "note": "It takes the site In 3a, beside 3 Se and 1 In (in its layer's upper half, along z). It lowers its site's symmetry to the point group m. Another site or form lies close, and the other methods might prefer it. In r²SCAN, TASK and LAK it has a moment. In r²SCAN its carriers are neither clearly free nor clearly bound. In r²SCAN and LAK a band edge isn't well defined. In TASK other states lie between the host's edges, so the cell's own gap is narrower.", "TASK": 0.0, "LAK": 0.0}], "agreement": {"margin": 0.15, "all methods": {"on_each_member's_sign": {"agree": 3, "disagree": 0, "too_close_to_tell": 2}, "on_each_pair's_order": {"agree": 8, "disagree": 0, "too_close_to_tell": 2}}, "LAK against TASK": {"on_each_member's_sign": {"agree": 3, "disagree": 0, "too_close_to_tell": 2}, "on_each_pair's_order": {"agree": 8, "disagree": 0, "too_close_to_tell": 2}, "mean_difference": 0.0, "mean_absolute_difference_as_percent_of_the_mean_size": 0.0, "mean_absolute_difference_in_changes_between_members_as_percent_of_their_mean_size": 0.0}, "r²SCAN against TASK": {"on_each_member's_sign": {"agree": 3, "disagree": 0}, "on_each_pair's_order": {"agree": 2, "disagree": 0, "too_close_to_tell": 1}, "mean_difference": 0.0, "mean_absolute_difference_as_percent_of_the_mean_size": 0.0, "mean_absolute_difference_in_changes_between_members_as_percent_of_their_mean_size": 0.0}}}, {"quantity": "the gap between the cell's own filled and empty bands, at the undoped lattice, in eV", "methods_and_checks": ["Plane-wave PAW calculations in VASP 6.6.1 (our patched build) of ordered supercells with the undoped lattice, on r²SCAN's structures (with rVV10 in a layered host), with no spin–orbit coupling. Our own script unfolds their bands onto the host's. It's over the k-points that were run, and counts the dopant's own bands. It's negative where they overlap, and isn't given where the carriers are clearly free or a band is partly filled. "], "members": [{"member": "Si", "note": "It takes the site In 3a, beside 3 Se and 1 In (in its layer's lower half, along z). Another site or form lies close, and the other methods might prefer it."}, {"member": "Zn", "note": "It takes the site In 3a, beside 3 Se and 1 In (in its layer's lower half, along z). Another site or form lies close, and the other methods might prefer it."}, {"member": "Ge", "note": "It takes the site In 3a, beside 3 Se and 1 In (in its layer's upper half, along z). Another site or form lies close, and the other methods might prefer it. In r²SCAN, TASK and LAK it has a moment. In r²SCAN its carriers are neither clearly free nor clearly bound. In r²SCAN, TASK and LAK a band edge isn't well defined.", "r²SCAN": -0.129, "TASK": 0.279, "LAK": 0.159}, {"member": "Cd", "note": "It takes the site In 3a, beside 3 Se and 1 In (in its layer's upper half, along z). Another site or form lies close, and the other methods might prefer it."}, {"member": "Sn", "note": "It takes the site In 3a, beside 3 Se and 1 In (in its layer's upper half, along z). It lowers its site's symmetry to the point group m. Another site or form lies close, and the other methods might prefer it. In r²SCAN, TASK and LAK it has a moment. In r²SCAN its carriers are neither clearly free nor clearly bound. In r²SCAN and LAK a band edge isn't well defined. In TASK other states lie between the host's edges, so the cell's own gap is narrower.", "r²SCAN": -0.037, "TASK": 0.412, "LAK": 0.297}], "agreement": {"margin": 0.01, "all methods": {"on_each_member's_sign": {"agree": 0, "disagree": 2}, "on_each_pair's_order": {"agree": 1, "disagree": 0}}, "TASK against r²SCAN": {"on_each_member's_sign": {"agree": 0, "disagree": 2}, "on_each_pair's_order": {"agree": 1, "disagree": 0}, "mean_difference": 0.428, "mean_absolute_difference_as_percent_of_the_mean_size": 516.3, "mean_absolute_difference_in_changes_between_members_as_percent_of_their_mean_size": 44.6}, "LAK against r²SCAN": {"on_each_member's_sign": {"agree": 0, "disagree": 2}, "on_each_pair's_order": {"agree": 1, "disagree": 0}, "mean_difference": 0.311, "mean_absolute_difference_as_percent_of_the_mean_size": 374.7, "mean_absolute_difference_in_changes_between_members_as_percent_of_their_mean_size": 50.0}}}, {"quantity": "the change in the gap between the host's band edges, at the undoped lattice, in eV", "methods_and_checks": ["Plane-wave PAW calculations in VASP 6.6.1 (our patched build) of ordered supercells with the undoped lattice, on r²SCAN's structures (with rVV10 in a layered host), with no spin–orbit coupling. Our own script unfolds their bands onto the host's. None of these functionals has the carriers' dynamical screening, which narrows a real doped crystal's gap, and only the hybrid has part of their exchange. The gap's narrowing by carriers missed our check: for Si in β-Ga₂O₃ and Zn in GaAs, HSE06 gave only about 12% of that inferred from measurements, and the meta-GGAs about 5%. For 11 isovalent dopants in tetrahedral hosts and In₂O₃, HSE06's change of gap, with the lattice free, always had the measured sign, and a median error of 0.02 eV, or 18% (15 to 34% in the meta-GGAs). It missed our check on the differences between one host's dopants. The array's shape matters. For 147 dopants in two shapes of cell, scaled to one concentration, r²SCAN's change of gap differed by a median of 0.012 eV (28% of it), and for one in ten by over 0.04 eV, or more than its own size. The edges are the host's own, at Z and at Z, and each is the mean of any states that the dopant splits, at one k-point of the cell. Its own states, a split-off one or another valley may lie further into the gap."], "members": [{"member": "Si", "note": "It takes the site In 3a, beside 3 Se and 1 In (in its layer's lower half, along z). Another site or form lies close, and the other methods might prefer it.", "r²SCAN": -0.024, "TASK": -0.029, "LAK": -0.033}, {"member": "Zn", "note": "It takes the site In 3a, beside 3 Se and 1 In (in its layer's lower half, along z). Another site or form lies close, and the other methods might prefer it.", "r²SCAN": -0.036, "TASK": -0.037, "LAK": -0.04}, {"member": "Ge", "note": "It takes the site In 3a, beside 3 Se and 1 In (in its layer's upper half, along z). Another site or form lies close, and the other methods might prefer it. In r²SCAN, TASK and LAK it has a moment. In r²SCAN its carriers are neither clearly free nor clearly bound. In r²SCAN, TASK and LAK a band edge isn't well defined."}, {"member": "Cd", "note": "It takes the site In 3a, beside 3 Se and 1 In (in its layer's upper half, along z). Another site or form lies close, and the other methods might prefer it.", "r²SCAN": -0.009, "TASK": -0.015, "LAK": -0.014}, {"member": "Sn", "note": "It takes the site In 3a, beside 3 Se and 1 In (in its layer's upper half, along z). It lowers its site's symmetry to the point group m. Another site or form lies close, and the other methods might prefer it. In r²SCAN, TASK and LAK it has a moment. In r²SCAN its carriers are neither clearly free nor clearly bound. In r²SCAN and LAK a band edge isn't well defined. In TASK other states lie between the host's edges, so the cell's own gap is narrower.", "TASK": -0.023}], "agreement": {"margin": 0.01, "all methods": {"on_each_member's_sign": {"agree": 2, "disagree": 0, "too_close_to_tell": 1}, "on_each_pair's_order": {"agree": 2, "disagree": 0, "too_close_to_tell": 1}}, "r²SCAN against TASK": {"on_each_member's_sign": {"agree": 2, "disagree": 0, "too_close_to_tell": 1}, "on_each_pair's_order": {"agree": 2, "disagree": 0, "too_close_to_tell": 1}, "mean_difference": 0.004, "mean_absolute_difference_as_percent_of_the_mean_size": 14.8, "mean_absolute_difference_in_changes_between_members_as_percent_of_their_mean_size": 22.7}, "LAK against TASK": {"on_each_member's_sign": {"agree": 3, "disagree": 0}, "on_each_pair's_order": {"agree": 2, "disagree": 0, "too_close_to_tell": 1}, "mean_difference": -0.002, "mean_absolute_difference_as_percent_of_the_mean_size": 9.9, "mean_absolute_difference_in_changes_between_members_as_percent_of_their_mean_size": 22.7}}}, {"quantity": "the change in the gap once the lattice is free, in eV", "methods_and_checks": ["Plane-wave PAW calculations in VASP 6.6.1 (our patched build) of ordered supercells with the undoped lattice, on r²SCAN's structures (with rVV10 in a layered host), with no spin–orbit coupling. Our own script unfolds their bands onto the host's. None of these functionals has the carriers' dynamical screening, which narrows a real doped crystal's gap, and only the hybrid has part of their exchange. The gap's narrowing by carriers missed our check: for Si in β-Ga₂O₃ and Zn in GaAs, HSE06 gave only about 12% of that inferred from measurements, and the meta-GGAs about 5%. For 11 isovalent dopants in tetrahedral hosts and In₂O₃, HSE06's change of gap, with the lattice free, always had the measured sign, and a median error of 0.02 eV, or 18% (15 to 34% in the meta-GGAs). It missed our check on the differences between one host's dopants. The array's shape matters. For 147 dopants in two shapes of cell, scaled to one concentration, r²SCAN's change of gap differed by a median of 0.012 eV (28% of it), and for one in ten by over 0.04 eV, or more than its own size. The edges are the host's own, at Z and at Z, and each is the mean of any states that the dopant splits, at one k-point of the cell. Its own states, a split-off one or another valley may lie further into the gap. To that is added the undoped host's change of gap, in r²SCAN+rVV10, under the strain that would free the doped cell."], "members": [{"member": "Zn", "note": "It takes the site In 3a, beside 3 Se and 1 In (in its layer's lower half, along z). Another site or form lies close, and the other methods might prefer it.", "r²SCAN": -0.094, "TASK": -0.095, "LAK": -0.098}, {"member": "Ge", "note": "It takes the site In 3a, beside 3 Se and 1 In (in its layer's upper half, along z). Another site or form lies close, and the other methods might prefer it. In r²SCAN, TASK and LAK it has a moment. In r²SCAN its carriers are neither clearly free nor clearly bound. In r²SCAN, TASK and LAK a band edge isn't well defined."}, {"member": "Cd", "note": "It takes the site In 3a, beside 3 Se and 1 In (in its layer's upper half, along z). Another site or form lies close, and the other methods might prefer it.", "r²SCAN": -0.084, "TASK": -0.09, "LAK": -0.09}, {"member": "Sn", "note": "It takes the site In 3a, beside 3 Se and 1 In (in its layer's upper half, along z). It lowers its site's symmetry to the point group m. Another site or form lies close, and the other methods might prefer it. In r²SCAN, TASK and LAK it has a moment. In r²SCAN its carriers are neither clearly free nor clearly bound. In r²SCAN and LAK a band edge isn't well defined. In TASK other states lie between the host's edges, so the cell's own gap is narrower.", "TASK": -0.021}], "agreement": {"margin": 0.01, "all methods": {"on_each_member's_sign": {"agree": 2, "disagree": 0}, "on_each_pair's_order": {"agree": 0, "disagree": 0, "too_close_to_tell": 1}}, "r²SCAN against TASK": {"on_each_member's_sign": {"agree": 2, "disagree": 0}, "on_each_pair's_order": {"agree": 0, "disagree": 0, "too_close_to_tell": 1}, "mean_difference": 0.0035, "mean_absolute_difference_as_percent_of_the_mean_size": 3.8, "mean_absolute_difference_in_changes_between_members_as_percent_of_their_mean_size": null}, "LAK against TASK": {"on_each_member's_sign": {"agree": 2, "disagree": 0}, "on_each_pair's_order": {"agree": 0, "disagree": 0, "too_close_to_tell": 1}, "mean_difference": -0.0015, "mean_absolute_difference_as_percent_of_the_mean_size": 1.6, "mean_absolute_difference_in_changes_between_members_as_percent_of_their_mean_size": null}}}, {"quantity": "the Fermi level's depth into the valence band, in eV", "methods_and_checks": ["Plane-wave PAW calculations in VASP 6.6.1 (our patched build) of ordered supercells with the undoped lattice, on r²SCAN's structures (with rVV10 in a layered host), with no spin–orbit coupling. Our own script unfolds their bands onto the host's. The rise of the absorption edge, or of the Fermi level over the valence edge, missed our check: for 10 donors in oxides and GaN, HSE06's was always above the measured one, by a median of 0.24 eV, or 82%, and the meta-GGAs' by 0.23 to 0.29 eV. It had the right order in 39 of the 41 pairs of one lab's samples that differ by over 0.05 eV. Between two shapes of cell, for 120 donors and acceptors in r²SCAN, the dopant's effect on the Fermi level differed by a median of 0.006 eV (2% of its depth), and for one in ten by over 0.04 eV (9%). Its effect on the mass differed by under 4% of the mass for nine in ten. "], "members": [{"member": "Zn", "note": "It takes the site In 3a, beside 3 Se and 1 In (in its layer's lower half, along z). Another site or form lies close, and the other methods might prefer it.", "r²SCAN": 0.22, "TASK": 0.223, "LAK": 0.215}, {"member": "Cd", "note": "It takes the site In 3a, beside 3 Se and 1 In (in its layer's upper half, along z). Another site or form lies close, and the other methods might prefer it.", "r²SCAN": 0.226, "TASK": 0.232, "LAK": 0.222}], "agreement": {"margin": 0.03, "all methods": {"on_each_member's_sign": {"agree": 2, "disagree": 0}, "on_each_pair's_order": {"agree": 0, "disagree": 0, "too_close_to_tell": 1}}, "TASK against r²SCAN": {"on_each_member's_sign": {"agree": 2, "disagree": 0}, "on_each_pair's_order": {"agree": 0, "disagree": 0, "too_close_to_tell": 1}, "mean_difference": 0.0045, "mean_absolute_difference_as_percent_of_the_mean_size": 2.0, "mean_absolute_difference_in_changes_between_members_as_percent_of_their_mean_size": null}, "LAK against r²SCAN": {"on_each_member's_sign": {"agree": 2, "disagree": 0}, "on_each_pair's_order": {"agree": 0, "disagree": 0, "too_close_to_tell": 1}, "mean_difference": -0.0045, "mean_absolute_difference_as_percent_of_the_mean_size": 2.0, "mean_absolute_difference_in_changes_between_members_as_percent_of_their_mean_size": null}}}, {"quantity": "the holes' optical mass, in free electron masses", "methods_and_checks": ["Plane-wave PAW calculations in VASP 6.6.1 (our patched build) of ordered supercells with the undoped lattice, on r²SCAN's structures (with rVV10 in a layered host), with no spin–orbit coupling. Our own script unfolds their bands onto the host's. The masses missed our check against measured plasma energies: for 10 pairs of host and dopant, HSE06's median error was 32%, and the meta-GGAs' 19 to 34%. In HSE06, Mo in In₂O₃ got no mass, and counts as a miss. P in Ge was within 1%, Sn in In₂O₃ about 10% too light, C in GaAs 45% too heavy, and Nb in SrTiO₃ 65% too light. Two labs' masses for Al in ZnO themselves differ by a factor of 1.8. Between two shapes of cell, for 120 donors and acceptors in r²SCAN, the dopant's effect on the Fermi level differed by a median of 0.006 eV (2% of its depth), and for one in ten by over 0.04 eV (9%). Its effect on the mass differed by under 4% of the mass for nine in ten."], "members": [{"member": "Zn", "note": "It takes the site In 3a, beside 3 Se and 1 In (in its layer's lower half, along z). Another site or form lies close, and the other methods might prefer it.", "r²SCAN": 0.497, "TASK": 0.547, "LAK": 0.518}, {"member": "Cd", "note": "It takes the site In 3a, beside 3 Se and 1 In (in its layer's upper half, along z). Another site or form lies close, and the other methods might prefer it.", "r²SCAN": 0.494, "TASK": 0.536, "LAK": 0.513}], "agreement": {"margin": 0.04, "all methods": {"on_each_member's_sign": {"agree": 2, "disagree": 0}, "on_each_pair's_order": {"agree": 0, "disagree": 0, "too_close_to_tell": 1}}, "TASK against r²SCAN": {"on_each_member's_sign": {"agree": 2, "disagree": 0}, "on_each_pair's_order": {"agree": 0, "disagree": 0, "too_close_to_tell": 1}, "mean_difference": 0.046, "mean_absolute_difference_as_percent_of_the_mean_size": 9.3, "mean_absolute_difference_in_changes_between_members_as_percent_of_their_mean_size": null}, "LAK against r²SCAN": {"on_each_member's_sign": {"agree": 2, "disagree": 0}, "on_each_pair's_order": {"agree": 0, "disagree": 0, "too_close_to_tell": 1}, "mean_difference": 0.02, "mean_absolute_difference_as_percent_of_the_mean_size": 4.0, "mean_absolute_difference_in_changes_between_members_as_percent_of_their_mean_size": null}}}, {"quantity": "the holes' optical mass over that of the undoped host's rigid bands with as many, less one, in %", "methods_and_checks": ["Plane-wave PAW calculations in VASP 6.6.1 (our patched build) of ordered supercells with the undoped lattice, on r²SCAN's structures (with rVV10 in a layered host), with no spin–orbit coupling. Our own script unfolds their bands onto the host's. Between two shapes of cell, for 120 donors and acceptors in r²SCAN, the dopant's effect on the Fermi level differed by a median of 0.006 eV (2% of its depth), and for one in ten by over 0.04 eV (9%). Its effect on the mass differed by under 4% of the mass for nine in ten."], "members": [{"member": "Zn", "note": "It takes the site In 3a, beside 3 Se and 1 In (in its layer's lower half, along z). Another site or form lies close, and the other methods might prefer it.", "r²SCAN": 2.0, "TASK": 4.0, "LAK": 3.0}, {"member": "Cd", "note": "It takes the site In 3a, beside 3 Se and 1 In (in its layer's upper half, along z). Another site or form lies close, and the other methods might prefer it.", "r²SCAN": 2.0, "TASK": 2.0, "LAK": 2.0}], "agreement": {"margin": 8.0, "all methods": {"on_each_member's_sign": {"agree": 0, "disagree": 0, "too_close_to_tell": 2}, "on_each_pair's_order": {"agree": 0, "disagree": 0, "too_close_to_tell": 1}}, "TASK against r²SCAN": {"on_each_member's_sign": {"agree": 0, "disagree": 0, "too_close_to_tell": 2}, "on_each_pair's_order": {"agree": 0, "disagree": 0, "too_close_to_tell": 1}, "mean_difference": 1.0, "mean_absolute_difference_as_percent_of_the_mean_size": null, "mean_absolute_difference_in_changes_between_members_as_percent_of_their_mean_size": null}, "LAK against r²SCAN": {"on_each_member's_sign": {"agree": 0, "disagree": 0, "too_close_to_tell": 2}, "on_each_pair's_order": {"agree": 0, "disagree": 0, "too_close_to_tell": 1}, "mean_difference": 0.5, "mean_absolute_difference_as_percent_of_the_mean_size": null, "mean_absolute_difference_in_changes_between_members_as_percent_of_their_mean_size": null}}}, {"quantity": "the rise of the vertical absorption edge with holes, at the undoped lattice, in eV", "methods_and_checks": ["Plane-wave PAW calculations in VASP 6.6.1 (our patched build) of ordered supercells with the undoped lattice, on r²SCAN's structures (with rVV10 in a layered host), with no spin–orbit coupling. Our own script unfolds their bands onto the host's. None of these functionals has the carriers' dynamical screening, which narrows a real doped crystal's gap, and only the hybrid has part of their exchange. The rise of the absorption edge, or of the Fermi level over the valence edge, missed our check: for 10 donors in oxides and GaN, HSE06's was always above the measured one, by a median of 0.24 eV, or 82%, and the meta-GGAs' by 0.23 to 0.29 eV. It had the right order in 39 of the 41 pairs of one lab's samples that differ by over 0.05 eV."], "members": [{"member": "Zn", "note": "It takes the site In 3a, beside 3 Se and 1 In (in its layer's lower half, along z). Another site or form lies close, and the other methods might prefer it.", "r²SCAN": 0.401, "TASK": 0.396, "LAK": 0.385}, {"member": "Cd", "note": "It takes the site In 3a, beside 3 Se and 1 In (in its layer's upper half, along z). Another site or form lies close, and the other methods might prefer it.", "r²SCAN": 0.433, "TASK": 0.426, "LAK": 0.417}], "agreement": {"margin": 0.03, "all methods": {"on_each_member's_sign": {"agree": 2, "disagree": 0}, "on_each_pair's_order": {"agree": 0, "disagree": 0, "too_close_to_tell": 1}}, "TASK against r²SCAN": {"on_each_member's_sign": {"agree": 2, "disagree": 0}, "on_each_pair's_order": {"agree": 0, "disagree": 0, "too_close_to_tell": 1}, "mean_difference": -0.006, "mean_absolute_difference_as_percent_of_the_mean_size": 1.4, "mean_absolute_difference_in_changes_between_members_as_percent_of_their_mean_size": 6.3}, "LAK against r²SCAN": {"on_each_member's_sign": {"agree": 2, "disagree": 0}, "on_each_pair's_order": {"agree": 1, "disagree": 0}, "mean_difference": -0.016, "mean_absolute_difference_as_percent_of_the_mean_size": 3.8, "mean_absolute_difference_in_changes_between_members_as_percent_of_their_mean_size": 0.0}}}, {"quantity": "the lattice's mean linear strain over the dopants' density, in Å³", "methods_and_checks": ["r²SCAN+rVV10 in VASP 6.6.1 (our patched build): the stress of an ordered supercell, relaxed at the undoped lattice, over the host's stiffness. Against measured lattices, for 17 dopants in Si, Ge, diamond, GaAs, GaSb and two oxides, the median error in the strain over the dopants' density was 0.25 Å³, or 9%, with every sign right, which passed our check. In those oxides, Nb's in SrTiO₃ was 1% too large, and Sn's in In₂O₃ 37% too small. It has no layered host."], "members": [{"member": "Zn", "note": "It takes the site In 3a, beside 3 Se and 1 In (in its layer's lower half, along z). Another site or form lies close, and the other methods might prefer it.", "r²SCAN+rVV10": -6.99}, {"member": "Ge", "note": "It takes the site In 3a, beside 3 Se and 1 In (in its layer's upper half, along z). Another site or form lies close, and the other methods might prefer it. In r²SCAN, TASK and LAK it has a moment. In r²SCAN its carriers are neither clearly free nor clearly bound. In r²SCAN, TASK and LAK a band edge isn't well defined.", "r²SCAN+rVV10": -1.08}, {"member": "Cd", "note": "It takes the site In 3a, beside 3 Se and 1 In (in its layer's upper half, along z). Another site or form lies close, and the other methods might prefer it.", "r²SCAN+rVV10": -3.7}, {"member": "Sn", "note": "It takes the site In 3a, beside 3 Se and 1 In (in its layer's upper half, along z). It lowers its site's symmetry to the point group m. Another site or form lies close, and the other methods might prefer it. In r²SCAN, TASK and LAK it has a moment. In r²SCAN its carriers are neither clearly free nor clearly bound. In r²SCAN and LAK a band edge isn't well defined. In TASK other states lie between the host's edges, so the cell's own gap is narrower.", "r²SCAN+rVV10": 1.76}]}, {"quantity": "the strain across c over the dopants' density, in Å³", "methods_and_checks": ["r²SCAN+rVV10 in VASP 6.6.1 (our patched build): the stress of an ordered supercell, relaxed at the undoped lattice, over the host's stiffness. Against measured lattices, for 17 dopants in Si, Ge, diamond, GaAs, GaSb and two oxides, the median error in the strain over the dopants' density was 0.25 Å³, or 9%, with every sign right, which passed our check. In those oxides, Nb's in SrTiO₃ was 1% too large, and Sn's in In₂O₃ 37% too small. It has no layered host."], "members": [{"member": "Zn", "note": "It takes the site In 3a, beside 3 Se and 1 In (in its layer's lower half, along z). Another site or form lies close, and the other methods might prefer it.", "r²SCAN+rVV10": 2.2}, {"member": "Ge", "note": "It takes the site In 3a, beside 3 Se and 1 In (in its layer's upper half, along z). Another site or form lies close, and the other methods might prefer it. In r²SCAN, TASK and LAK it has a moment. In r²SCAN its carriers are neither clearly free nor clearly bound. In r²SCAN, TASK and LAK a band edge isn't well defined.", "r²SCAN+rVV10": -1.12}, {"member": "Cd", "note": "It takes the site In 3a, beside 3 Se and 1 In (in its layer's upper half, along z). Another site or form lies close, and the other methods might prefer it.", "r²SCAN+rVV10": 6.14}, {"member": "Sn", "note": "It takes the site In 3a, beside 3 Se and 1 In (in its layer's upper half, along z). It lowers its site's symmetry to the point group m. Another site or form lies close, and the other methods might prefer it. In r²SCAN, TASK and LAK it has a moment. In r²SCAN its carriers are neither clearly free nor clearly bound. In r²SCAN and LAK a band edge isn't well defined. In TASK other states lie between the host's edges, so the cell's own gap is narrower.", "r²SCAN+rVV10": 0.82}]}, {"quantity": "the strain along c over the dopants' density, in Å³", "methods_and_checks": ["r²SCAN+rVV10 in VASP 6.6.1 (our patched build): the stress of an ordered supercell, relaxed at the undoped lattice, over the host's stiffness. Against measured lattices, for 17 dopants in Si, Ge, diamond, GaAs, GaSb and two oxides, the median error in the strain over the dopants' density was 0.25 Å³, or 9%, with every sign right, which passed our check. In those oxides, Nb's in SrTiO₃ was 1% too large, and Sn's in In₂O₃ 37% too small. It has no layered host."], "members": [{"member": "Zn", "note": "It takes the site In 3a, beside 3 Se and 1 In (in its layer's lower half, along z). Another site or form lies close, and the other methods might prefer it.", "r²SCAN+rVV10": -25.37}, {"member": "Ge", "note": "It takes the site In 3a, beside 3 Se and 1 In (in its layer's upper half, along z). Another site or form lies close, and the other methods might prefer it. In r²SCAN, TASK and LAK it has a moment. In r²SCAN its carriers are neither clearly free nor clearly bound. In r²SCAN, TASK and LAK a band edge isn't well defined.", "r²SCAN+rVV10": -0.99}, {"member": "Cd", "note": "It takes the site In 3a, beside 3 Se and 1 In (in its layer's upper half, along z). Another site or form lies close, and the other methods might prefer it.", "r²SCAN+rVV10": -23.4}, {"member": "Sn", "note": "It takes the site In 3a, beside 3 Se and 1 In (in its layer's upper half, along z). It lowers its site's symmetry to the point group m. Another site or form lies close, and the other methods might prefer it. In r²SCAN, TASK and LAK it has a moment. In r²SCAN its carriers are neither clearly free nor clearly bound. In r²SCAN and LAK a band edge isn't well defined. In TASK other states lie between the host's edges, so the cell's own gap is narrower.", "r²SCAN+rVV10": 3.65}]}, {"quantity": "the scattering potential for holes, in eV Å³", "methods_and_checks": ["Plane-wave PAW calculations in VASP 6.6.1 (our patched build) of ordered supercells with the undoped lattice, on r²SCAN's structures (with rVV10 in a layered host), with no spin–orbit coupling. Our own script unfolds their bands onto the host's. The array folds host states near the valence edge onto each other, and the dopant's self-consistent potential mixes them. The scattering potential is the root-mean-square matrix element between those that first become nearly level, about 0.27 eV from the edge and 0.62 Å⁻¹ apart, times the cell's volume. Where a second band is nearly level at the same wavevector, the mean includes the element with it too, which may be zero by symmetry. In the Born approximation the rate of scattering between them goes as its square. It isn't a mobility, and says nothing of scattering between other states. It's left out where the dopant mixes them strongly with further levels. It hasn't been checked against measurements."], "members": [{"member": "Zn", "note": "It takes the site In 3a, beside 3 Se and 1 In (in its layer's lower half, along z). Another site or form lies close, and the other methods might prefer it.", "r²SCAN": 150.0, "TASK": 170.0, "LAK": 160.0}, {"member": "Cd", "note": "It takes the site In 3a, beside 3 Se and 1 In (in its layer's upper half, along z). Another site or form lies close, and the other methods might prefer it.", "r²SCAN": 100.0, "TASK": 120.0, "LAK": 110.0}], "agreement": {"margin": 10.0, "all methods": {"on_each_member's_sign": {"agree": 2, "disagree": 0}, "on_each_pair's_order": {"agree": 1, "disagree": 0}}, "TASK against r²SCAN": {"on_each_member's_sign": {"agree": 2, "disagree": 0}, "on_each_pair's_order": {"agree": 1, "disagree": 0}, "mean_difference": 20.0, "mean_absolute_difference_as_percent_of_the_mean_size": 16.0, "mean_absolute_difference_in_changes_between_members_as_percent_of_their_mean_size": 0.0}, "LAK against r²SCAN": {"on_each_member's_sign": {"agree": 2, "disagree": 0}, "on_each_pair's_order": {"agree": 1, "disagree": 0}, "mean_difference": 10.0, "mean_absolute_difference_as_percent_of_the_mean_size": 8.0, "mean_absolute_difference_in_changes_between_members_as_percent_of_their_mean_size": 0.0}}}]}